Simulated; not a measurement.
{"formula": "Lu2Sn2O7", "space_group": "Fd-3m", "property": "point defect", "of": {"defect": "Lu on Sn's site"}, "method": {"name": "DD-RSH-CAM supercell at one k-point, with the atoms held where r²SCAN left them after a search in PBEsol, and corrected for its size", "program": "VASP 6.6.1, with our DFT code for the band gap and the permittivities, and pydefect 0.10.1 for the correction", "known_error": "This sort of defect wasn't checked systematically, but donors' levels deeper than 0.1 eV were 0.4 eV from measured ones on average, and anion vacancies' 0.2 eV."}, "notes": ["VASP then ran DD-RSH-CAM on four of the defect's structures and on the perfect cell, with the atoms held. Those are the states that were stable in r²SCAN or might become so, and the hybrid hasn't tested any other charge. The valence-band top is the perfect cell's highest level, moved by r²SCAN's step from its k-point to the true top, and the gap of 5.6 eV is DD-RSH-CAM's by our DFT code. These values leave out spin–orbit coupling, which narrows the ground state's gap by 0.02 eV. DD-RSH-CAM's share of exact exchange falls from 100% at short range to 25% at long range, which is the inverse of the crystal's electronic permittivity, and is half way between at 0.3 Å.", "This Lu has no valence electron left to give once the defect's charge is −1, so at +1 the further holes are on the host's atoms. Only the nearest neighbours are listed, so longer bonds may be left out.", "In our tests on nine oxides of Zn, Cd or main-group metals, DD-RSH-CAM's gap was always wider than the measured one, by 0.7 eV on average. So this gap may be too wide, and levels may lie nearer one edge or both than is given.", "The remaining notes are on the crystal's structure and ground state.", "The gap in r²SCAN is typically 20 to 30% too narrow, by our tests."], "caution": "Some of these results are doubtful; see the notes after them.", "values": {"host_band_gap_eV": 5.64, "stable_charges": null, "transition_levels": [{"charges": "+1/-1", "above_valence_band_eV": null, "below_conduction_band_eV": null}]}, "structure": {"origin_choice": 2, "cell": {"a": 10.3}, "sites": [["Lu", "16c", 0, 0, 0], ["Sn", "16d", 0.5, 0.5, 0.5], ["O", "8a", 0.125, 0.125, 0.125], ["O", "48f", 0.4098, 0.125, 0.125]], "relaxed_in": "r²SCAN", "starting_structure": "a calculated one from the Materials Project"}, "ground_state": {"method": "r²SCAN", "program": "our DFT code", "energy_above_hull_meV_per_atom": 0, "magnetic_order": "none"}, "notes_on_the_results": {"notes": ["Charges from +3 to −1 were calculated, in a supercell of 88 atoms whose images lie 10.3 Å apart. There, at one mean-value k-point, away from Γ, VASP relaxed 17 defect structures with PBEsol, and then, with r²SCAN, the best at each charge that the defect held. A relaxation stops, often at its first step in the second functional, once it is predicted to gain under 4 meV more in the first or 8 meV in the second, and that gain is counted. One that runs out of steps may have up to 50 meV left. The size correction (after Kumagai and Oba) uses a static permittivity of 21.", "The study in r²SCAN has these doubts. At a charge of 0 the hole settles on Lu, whose 4f levels r²SCAN puts too high, so that charge's energy and levels aren't settled. The hybrid ran only on its structures, so a level beside a charge of 0 isn't settled here either.", "As the Fermi level rises through the gap, the defect's charge seems to go from +1 to −1. (+1/−1) isn't settled, and came out 1.50 eV above the valence-band top and 4.13 eV below the conduction-band bottom. It takes more than one electron at once (negative U), and there the charge 0 lies 0.71 eV higher.", "Counting from the valence-band top, the study from r²SCAN's energies, in HSE06's gap of 4.4 eV, has (0/−1) at 1.21 eV. That puts (0/−1) 3.21 eV below HSE06's conduction-band bottom. That study's energy at a charge of 0 isn't plain r²SCAN's, whose self-interaction tends to spread a carrier. The trapped hole's energy is taken from its orbital, as calculated in the same structure without that carrier. Not all of that study's levels are settled.", "At a charge of −1, it has 6 O at 2.16 Å, where Sn had 6 O at 2.04 Å. At a charge of +1, it has 6 O at 2.07 to 2.22 Å, where Sn had 6 O at 2.04 Å, and lies 0.3 Å off the site, and two O have formed a bond of 1.56 Å.", "At a charge of +1, DD-RSH-CAM leaves a force of 1.5 eV/Å, net of any in the perfect cell, on an atom, so that state might gain up to some tenths of an eV by relaxing. With self-interaction taken out, the study in r²SCAN traps a hole 1.21 eV from the valence-band top, at a charge of 0. Methods can differ by half an eV or more on such a carrier, even on one structure.", "No starting structure put a second hole into the first one's distortion, so a state with two may lie lower than any here, which would deepen its level or add one."]}, "run_times": {"this_property": ["Our DFT code, r²SCAN DFPT permittivity and Born charges with their ground state (22 atoms, 4×4×4 k-mesh, further k-points of its own for the field's response): 29 s on 4 vCPUs (Intel Xeon 6975P-C).", "Our DFT code, RPA@r²SCAN dielectric matrix at one q-point with its ground state (22 atoms, 4 k-points, 1,140 empty bands, 150 eV screening cutoff): 30 s on 16 vCPUs (AMD EPYC).", "Our DFT code, DD-RSH-CAM single point (22 atoms, 3×3×3 k-mesh): 39 s on 16 vCPUs (AMD EPYC).", "Our DFT code, r²SCAN single point (22 atoms, 4×4×4 k-mesh): 11 s on 4 vCPUs (AMD EPYC).", "Our DFT code, HSE06 single point (22 atoms, 3×3×3 k-mesh): 21 s on 16 vCPUs (AMD EPYC).", "Our DFT code, r²SCAN single point with band energies (22 atoms, 4×4×4 k-mesh, bands at 4 k-points): 11 s on 4 vCPUs (AMD EPYC).", "Our DFT code, r²SCAN DFPT Γ-point phonons, permittivity and Born charges with their ground state (22 atoms, 4×4×4 k-mesh, further k-points of its own for the field's response): 65 s on 16 vCPUs (AMD EPYC).", "pydefect, finite-size charge corrections, 26 runs: 2 to 6 s each on 4 vCPUs, summing to 75 s.", "Its runs, timed or not, include those on the perfect crystal, and the semilocal search for the defect's structures."]}}